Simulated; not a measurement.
{"title": "Dissociative adsorption, on bare Ta(110): H₂O dissociates at a bond to H", "sort": "dissociative adsorption", "process": "Steps of this sort occur in chemical vapour and atomic layer deposition. These molecules and this surface are one of many combinations that were calculated for comparison, and need not be a working process.", "equation": "H₂O → OH* + H*", "notation": "A star marks what is bound to the surface.", "surface": "bare Ta(110)", "molecules": ["H₂O, water"], "series": [{"series": "on several surfaces: H₂O dissociates at a bond to H", "what_changes": "the surface", "here": "bare Ta(110)"}, {"series": "on bare Ta(110): HY dissociates at a bond to H", "what_changes": "the molecule HY", "here": "H₂O"}], "method": {"slab": "The slab was cut from the bulk crystal, with 4 atomic layers. The lowest 2 are held at the bulk's places. The cell has r²SCAN+rVV10's own lattice constants. For this record DFT relaxed all but the 32 held atoms of the slab's 64 (Ta₆₄), in a periodic cell of 11.41 by 11.41 Å at 109° (1.23 nm²) that is 22.5 Å high.", "dft": "Plane-wave PAW DFT in our DFT code, with a cutoff of 540 eV (around which the plane waves fade out), a 3×3 mesh of k-points shifted from Γ by 0.5 and 0.5 of a step, Gaussian smearing of 0.2 eV and a dipole correction. Each gas is one molecule in a box, at the same cutoff. Structures were converged on r²SCAN+rVV10's own forces, to 0.03 eV/Å unless a doubt says otherwise, by our optimiser, in which a learned potential only chooses the next point. Each energy is then a single point with a search for lower electronic states, magnetic ones included. The values in rev-vdW-DF2 and RPBE are such single points on r²SCAN+rVV10's structures, and not those methods' own minima or saddles. RPBE has no dispersion term, so can put a state that dispersion binds, as it does a large adsorbed molecule, far too high.", "search": "Paths were searched with the potential PET-MAD (PET-MAD-S 1.6, learned from r²SCAN without spin), with D3(BJ) added. From 3 choices of reacting atoms it relaxed 218 poses with the bonds half made, tried to climb from 33 of them to saddles, and drove the bonds from 20 other starts, and found 43 paths, repeats included. The choices were of these sorts: over one Ta atom; with the molecule's H brought to a Ta atom bonded to ten Ta, and its O to a Ta atom bonded to ten Ta. A second learned potential made 153 further searches for saddles and relaxed 200 poses of the adsorbed gas. 10 of the lowest paths were then tried in DFT. The record gives one that runs downhill from the gas if there is one, and otherwise the lowest, preferring those without side reactions. Each saddle has a negative curvature in DFT, and was followed down on both sides. A lower path, or another reaction altogether, may exist. Any barrier between the gas and the path's start wasn't searched for in DFT.", "zero_point_terms": "They are harmonic, from the vibrations of 5 atoms at and around the reacting bonds, with all the others held. Each is for r²SCAN+rVV10's own states, and needn't suit a method whose value is between others.", "warnings": "The optimiser's points go through the program's interface for dynamics, which can warn of a trajectory's energy whenever the search jumps to an unrelated structure. A real change of electronic state at a given structure shows against its single point, and is then listed as a doubt."}, "known_errors": ["This sort of step missed our check against measurements. Against 10 barriers from the gas to the dissociation of H₂, CH₄ and NH₃ on elemental metals, derived from experiments, r²SCAN+rVV10 was off by 0.34 eV on average (55% of their mean size), and too low in 9. Of 24 differences over 0.3 eV between those cases, r²SCAN+rVV10 had the right sign in 24, and was off by 0.26 eV (35%) on average. Most of the references are for a rigid face, where ours relaxes. That of H₂ on Ru is on the way in from the gas, where ours is a later saddle. No precursor was checked.", "In 97 random steps of this kind, searched with one potential, a second search with twice the tries found a path more than 0.1 eV lower, or one with no barrier, in 16, where barriers averaged 0.9 eV. Three slower ones hadn't ended, and neither search can find a mechanism that wasn't among its routes.", "On our structures, mostly of non-metals, VASP's single points repeated 133 of r²SCAN+rVV10's barriers to 0.008 eV on average (1% of their mean size), and 159 reaction energies to 0.012 eV (1%). A finer k-mesh moved such values by under 0.01 eV on average (under 1%), and by 0.17 eV at most.", "Energies are electronic ones, extrapolated to no smearing, with no zero-point, thermal or entropy terms and no spin–orbit coupling. They hold for this slab and coverage, and the slab's size wasn't varied for this case."], "reacting_bonds": {"site_and_mechanism": "with the molecule's H brought to a Ta atom bonded to ten Ta, and its O to a Ta atom bonded to ten Ta", "bonds_to_break": ["H66–O65"], "pairs_that_the_search_drew_together": ["H66–Ta50", "O65–Ta62"]}, "outcome": "One saddle was found on the path.", "values": [{"quantity": "barrier", "definition": "The energy of the saddle less that of the path's start.", "eV": {"r²SCAN+rVV10": 0.12, "rev-vdW-DF2": 0.15, "RPBE": 0.21}, "agreement": "The slab's 2 methods with dispersion span 0.03 eV, or 25% of r²SCAN+rVV10's value.", "zero_point_term_to_add_eV": {"r²SCAN+rVV10": -0.14}}, {"quantity": "saddle's energy from the gas", "definition": "The energy of the saddle less that of the reactants apart. It's negative where the saddle lies below the gas's level.", "eV": {"r²SCAN+rVV10": -0.76, "rev-vdW-DF2": -0.53, "RPBE": 0.01}, "agreement": "The slab's 2 methods with dispersion agree on the sign, and span 0.23 eV, or 30% of r²SCAN+rVV10's value.", "zero_point_term_to_add_eV": {"r²SCAN+rVV10": -0.07}}, {"quantity": "reverse barrier", "definition": "The energy of the saddle less that of the path's end.", "eV": {"r²SCAN+rVV10": 2.75, "rev-vdW-DF2": 2.48, "RPBE": 2.41}, "agreement": "The slab's 2 methods with dispersion span 0.27 eV, or 10% of r²SCAN+rVV10's value.", "zero_point_term_to_add_eV": {"r²SCAN+rVV10": -0.04}}, {"quantity": "adsorption energy", "definition": "The energy of the path's start less that of the reactants apart. It's negative where the gas binds, before it reacts. Only places near the reacting sites were searched.", "eV": {"r²SCAN+rVV10": -0.88, "rev-vdW-DF2": -0.68, "RPBE": -0.2}, "agreement": "The slab's 2 methods with dispersion agree on the sign, and span 0.20 eV, or 23% of r²SCAN+rVV10's value. RPBE, without dispersion, has the same sign as r²SCAN+rVV10.", "zero_point_term_to_add_eV": {"r²SCAN+rVV10": 0.08}}, {"quantity": "reaction energy", "definition": "The energy of the path's end less that of the reactants apart. It's negative where the step releases energy. The product is the minimum in which this path ends, and may not be the lowest.", "eV": {"r²SCAN+rVV10": -3.51, "rev-vdW-DF2": -3.01, "RPBE": -2.4}, "agreement": "The slab's 2 methods with dispersion agree on the sign, and span 0.50 eV, or 14% of r²SCAN+rVV10's value. RPBE, without dispersion, has the same sign as r²SCAN+rVV10.", "zero_point_term_to_add_eV": {"r²SCAN+rVV10": -0.02}}], "rate_constants": {"about": "log₁₀ of rates in s⁻¹ over one saddle at one site, by harmonic transition-state theory. Each takes its method's energies, and r²SCAN+rVV10's quantum vibrations of the atoms that the zero-point terms cover, with those under 50 cm⁻¹ raised to that. The spread is that of the methods with dispersion. It isn't the whole error, since tunnelling, other paths, anharmonic motion and the other atoms' entropy are left out. None is given where a barrier is too low for the theory, or from a molecule that the method binds by under 3kT. They haven't been checked against measurements, and aren't rates of growth or etching.", "tables": [{"of": "Backwards from the path's end over the saddle.", "rates": [{"celsius": 100, "log10_per_second": {"r²SCAN+rVV10": -23.3, "rev-vdW-DF2": -19.7, "RPBE": -18.8}, "spread_in_decades": 3.6}, {"celsius": 200, "log10_per_second": {"r²SCAN+rVV10": -15.5, "rev-vdW-DF2": -12.6, "RPBE": -11.9}, "spread_in_decades": 2.9}, {"celsius": 300, "log10_per_second": {"r²SCAN+rVV10": -10.3, "rev-vdW-DF2": -8.0, "RPBE": -7.4}, "spread_in_decades": 2.3}, {"celsius": 400, "log10_per_second": {"r²SCAN+rVV10": -6.7, "rev-vdW-DF2": -4.7, "RPBE": -4.2}, "spread_in_decades": 2.0}]}]}, "notes": ["A separate search over sites and conformers found no product of this equation alone that lies more than 0.05 eV below this path's."], "states": {"about": "All of these are r²SCAN+rVV10's, unless a key names another method. An atom's number is its place in the cell, and a bonded neighbour is any atom within about 1.3 times the sum of the covalent radii, which at a saddle can be a mere contact. Energies count from the surface before the step, with any arriving gas far away. An imaginary wavenumber is from DFT's curvature along a direction that the optimiser's model gave, so its size is a lower limit. Stiff vibrations are the harmonic ones above 1300 cm⁻¹, of the atoms around the reacting bonds alone. Where a molecule has no bound empty level, its LUMO is a state of its box. A d band's centre is taken from 10 eV below the Fermi level to 5 eV above. The dipole is the whole cell's, and is positive where its positive end is on top.", "in_order": [{"state": "the surface before the step", "is": "a minimum", "bonded_neighbours_Å": {"Ta50": "10 Ta at 2.78 to 3.30", "Ta62": "10 Ta at 2.78 to 3.29"}, "bader_charges_e": {"Ta50": -0.13, "Ta62": -0.13}, "work_function_eV": 4.98, "d_band_centres_from_the_fermi_level_eV": {"Ta50": 0.65, "Ta62": 0.65}, "dipole_e_Å": 0.04}, {"state": "the arriving gas", "is": "a molecule of H₂O", "lengths_Å": {"H66–O65": 0.96}, "stiff_vibrations_per_cm": [1642, 3811, 3913], "bonded_neighbours_Å": {"O65": "H66 0.96, H67 0.96", "H66": "O65 0.96"}, "bader_charges_e": {"O65": -1.13, "H66": 0.57}, "homo_lumo_gap_eV": {"r²SCAN+rVV10": 7.22}}, {"state": "the path's start", "is": "a minimum", "energy_eV": -0.88, "lengths_Å": {"H66–O65": 0.97, "H66–Ta50": 2.93, "O65–Ta62": 2.41}, "stiff_vibrations_per_cm": [1516, 3542, 3665], "bonded_neighbours_Å": {"Ta50": "O65 2.41, 10 Ta at 2.79 to 3.38", "Ta62": "O65 2.41, 10 Ta at 2.79 to 3.38", "O65": "H67 0.97, H66 0.97, Ta50 2.41, Ta62 2.41", "H66": "O65 0.97"}, "bader_charges_e": {"Ta50": 0.04, "Ta62": 0.04, "O65": -1.31, "H66": 0.62, "sum over the atoms from the gas": -0.06}, "work_function_eV": 4.37, "dipole_e_Å": 0.46, "other_bonds_since_the_reactants": "Ta50–O65 formed"}, {"state": "the saddle", "is": "a saddle", "energy_eV": -0.76, "lengths_Å": {"H66–O65": 1.09, "H66–Ta50": 2.36, "O65–Ta62": 2.3}, "imaginary_wavenumber_per_cm": 480, "stiff_vibrations_per_cm": [1690, 3658], "bonded_neighbours_Å": {"Ta50": "O65 2.36, 10 Ta at 2.78 to 3.46", "Ta62": "O65 2.30, 10 Ta at 2.79 to 3.35", "O65": "H67 0.97, H66 1.09, Ta62 2.30, Ta50 2.36", "H66": "O65 1.09"}, "bader_charges_e": {"Ta50": 0.06, "Ta62": 0.1, "O65": -1.29, "H66": 0.35, "sum over the atoms from the gas": -0.32}, "work_function_eV": 4.53, "dipole_e_Å": 0.35}, {"state": "the path's end", "is": "a minimum", "energy_eV": -3.51, "lengths_Å": {"H66–O65": 2.98, "H66–Ta50": 2.05, "O65–Ta62": 2.19}, "stiff_vibrations_per_cm": [3759], "bonded_neighbours_Å": {"Ta50": "H66 2.05, O65 2.27, 10 Ta at 2.80 to 3.29", "Ta62": "O65 2.19, 10 Ta at 2.80 to 3.36", "O65": "H67 0.96, Ta62 2.19, Ta51 2.21, Ta50 2.27", "H66": "Ta49 2.02, Ta50 2.05, Ta61 2.06"}, "bader_charges_e": {"Ta50": 0.34, "Ta62": 0.17, "O65": -1.34, "H66": -0.61, "sum over the atoms from the gas": -1.34}, "work_function_eV": 4.56, "dipole_e_Å": 0.33, "other_bonds_since_the_reactants": "Ta49–H66, Ta50–O65, Ta51–O65 and Ta61–H66 formed"}]}, "structures": {"about": "Positions in Å of the reacting groups and the atoms that hold them, with the vacuum along +z. The slab is periodic in its plane, so two bonded atoms may be printed a cell apart. The minima and saddles are r²SCAN+rVV10's.", "the path's start": "Ta49 3.81 5.39 12.89; Ta50 2.90 8.07 12.94; Ta51 1.88 10.84 12.84; Ta61 0.97 5.29 12.84; Ta62 -0.05 8.07 12.94; O65 1.43 8.07 14.85; H66 1.53 7.28 15.40; H67 1.33 8.86 15.40", "the saddle": "Ta49 3.79 5.39 12.89; Ta50 2.93 8.10 12.91; Ta51 1.87 10.82 12.86; Ta61 0.97 5.26 12.87; Ta62 -0.08 8.10 12.92; O65 1.38 7.62 14.63; H66 1.98 6.70 14.56; H67 1.39 8.01 15.52", "the path's end": "Ta49 3.85 5.36 12.89; Ta50 2.90 8.02 12.94; Ta51 1.94 10.77 12.94; Ta61 0.98 5.39 12.91; Ta62 -0.06 8.06 12.93; O65 1.37 9.08 14.24; H66 2.46 6.32 13.98; H67 1.38 9.08 15.21"}, "run_times": ["search for the step's paths with the learned potential PET-MAD and D3(BJ) (67 atoms): 1,467 s on 16 vCPUs (AMD EPYC).", "first guesses at the step's saddles with the learned potential PET-MAD and D3(BJ) (67 atoms): 198 s on 16 vCPUs (AMD EPYC).", "searches for saddles and their ends with a learned potential, and not DFT, 3 runs (67 atoms): 20 to 163 s each on one shared H100.", "turning groups about their bonds, with no energies: 4 s on 4 vCPUs (AMD EPYC).", "relaxations with a learned potential, and not DFT, 2 runs (67 atoms): 10 to 25 s each on one shared H100.", "checks of the proposed structures with the learned potential PET-MAD and D3(BJ), 2 runs (67 atoms): 13 to 77 s each on 8 vCPUs (AMD EPYC).", "r²SCAN+rVV10 relaxation in our DFT code, with the learned potential PET-MAD choosing the steps, 8 runs (64 to 67 atoms): 253 to 905 s each on 16 vCPUs (AMD EPYC, Intel Xeon).", "r²SCAN+rVV10 single point in our DFT code, with a search for lower electronic states, 11 runs (64 to 67 atoms): 1,702 to 4,955 s each on 16 vCPUs (AMD EPYC, AMD EPYC 9755, Intel Xeon, Intel Xeon 6975P-C, Intel Xeon Platinum 8259CL).", "r²SCAN+rVV10 relaxation of a molecule in our DFT code, with the learned potential PET-MAD choosing the steps (3 atoms): 12 s on 8 vCPUs (AMD EPYC).", "r²SCAN+rVV10 single point of a molecule in our DFT code, with a search for lower electronic states (3 atoms): 15 s on 8 vCPUs (AMD EPYC).", "r²SCAN+rVV10 search for saddles and their ends in our DFT code, with the learned potential PET-MAD choosing the steps (67 atoms): 9,366 s on 16 vCPUs (Intel Xeon).", "search for the lowest product with the learned potential PET-MAD and D3(BJ) (67 atoms): 203 s on 16 vCPUs (Intel Xeon).", "rev-vdW-DF2 single point of a molecule in our DFT code, with a search for lower electronic states (3 atoms): 11 s on 8 vCPUs (AMD EPYC).", "RPBE single point of a molecule in our DFT code, with a search for lower electronic states (3 atoms): 6 s on 8 vCPUs (AMD EPYC).", "rev-vdW-DF2 single point in our DFT code, with a search for lower electronic states (64 atoms): 856 s on 16 vCPUs (Intel Xeon).", "RPBE single point in our DFT code, with a search for lower electronic states (64 atoms): 783 s on 16 vCPUs (Intel Xeon).", "rev-vdW-DF2 single points on 3 structures in our DFT code, with a search for lower electronic states (67 atoms): 5,721 s on 16 vCPUs (Intel Xeon).", "RPBE single points on 3 structures in our DFT code, with a search for lower electronic states (67 atoms): 5,652 s on 16 vCPUs (Intel Xeon Platinum 8259CL).", "r²SCAN+rVV10 force constants by finite differences in our DFT code, 4 runs (64 to 67 atoms): 1,455 to 5,175 s each on 16 vCPUs (AMD EPYC, Intel Xeon).", "r²SCAN+rVV10 force constants by finite differences in our DFT code (3 atoms): 35 s on 8 vCPUs (AMD EPYC)."]}